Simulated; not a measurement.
{"material": "amorphous SiO₂/largely crystalline HfO₂ with an oxide layer of 75% Pm and 25% W", "family": "dipole layers between amorphous silica and largely crystalline hafnia", "design": {"dopant": "W", "codopant": "Pm", "share": 75}, "added_cations_1e14_per_cm2": {"Pm": 5.44, "W": 1.81}, "method": "Learned potentials made this structure. NEP89 quenched the two films, and PET-MAD relaxed them, and then, with every mass set to 25 u, melted the middle of the stack at 5000 K, held it at 3200 K for 4.5 ps, cooled it to 1400 K in 9 ps and then to 100 K, and relaxed it. r²SCAN in our DFT code at 500 eV (PAW, Γ point, dipole correction) then relaxed it for up to 12 steps, towards 0.12 eV/Å. Atoms tagged 0 stayed where the potentials put them, and those tagged 2 moved as one body. The undoped stacks' and crystalline oxides' values were calculated beforehand in our DFT code, with the same PAW files. A threshold shift is the vacuum step of a blank, which is the same stack with a layer of HfO₂, less this stack's. The learned potential is poor for open 4f shells, so it melted La in place of Pm, and only the DFT relaxation tells the two apart. There Pm is trivalent, with its 4f electrons held in the core, so their levels are left out of the gap.", "check_against_measurements": "This method missed its check: for six elements, differences between mean shifts were 0.32 V off, where 0.25 was allowed and predicting no change gives 0.44. That supports a large change's direction, and not its size. The other quantities are unchecked. No measured shift was compared for Pm. No measured shift was compared for W.", "limits": "There is no silicon channel, gate metal or fixed charge, and the layer was put at the interface by hand. The potentials have no explicit long-range electrostatics. PET-MAD's energies favour large dipoles more than r²SCAN's do, so it probably exaggerates differences between layers. The slab's free faces can set its gap. The melt's height is fixed by an assumed volume for each oxide, which the added thickness mostly repeats.", "note": "This is one small glass. Its step scatters from glass to glass by 0.6 to 1.2 V, depending on the layer, so only the mean of many is a prediction. A state's shares are as our DFT code divides it among the atoms, and another division would give other shares.", "caution": "Some of these results are doubtful; see the notes after them.", "zero_of_the_shifts": "The blank only adds HfO₂ to HfO₂, which should shift nothing, yet its vacuum step lies 0.26 ± 0.05 V from that of the stack with no layer, for an unknown cause. So the zero of these shifts is unsure by about that much, and those from the blank were mostly more negative than the measured ones.", "threshold_shift_of_all_cells_V": {"mean": -0.418, "standard_error": 0.075, "cells": 128, "mean_from_the_stack_with_no_layer": -0.153}, "r2SCAN": {"vacuum_step_hafnia_less_silica_eV": -1.113, "slab_gap_eV": 3.052, "highest_filled_state_shares": {"Si": 0.01, "O": 0.94, "Hf": 0.01, "Pm": 0.02, "W": 0.01}, "lowest_empty_state_shares": {"Si": 0.02, "O": 0.42, "Hf": 0.0, "Pm": 0.01, "W": 0.55}, "threshold_shift_V": 0.261, "largest_force_left_eV_per_angstrom": 0.156, "dopants": {"Pm": {"effective_coordination_number": 5.92, "oxygen_bond_angstrom": 2.377, "share_of_its_oxygens_on_Si": 0.5, "share_of_its_oxygens_on_Hf": 0.61}, "W": {"effective_coordination_number": 4.34, "oxygen_bond_angstrom": 1.82, "share_of_its_oxygens_on_Si": 0.22, "share_of_its_oxygens_on_Hf": 0.44}}, "Si_O_Si_bridges": 40, "oxygens_on_one_Si": 16, "O_O_bonds": 0}, "structure_from_the_learned_potentials": {"cell_angstrom": [10.5, 10.5, 30.0], "elements": "Si O Si O O O O O O Si O O O O Si Si O Si O Si O O O O Si O Si Si O O Si O O Si Si Si O O O Si O Si O O O Si Si Si Si O O O O O O O O O O O Si Si O O Si O O Si O O O O O O O Hf Hf O O Hf O O O Hf O O Hf O Hf O O Hf O Hf O O Hf Hf O O Hf O O Hf O O O O Hf Hf Hf O O O O O Hf O Hf O O O O O O O O Hf Hf O O O Hf Hf Hf O O O O O O Hf Hf O O Pm O O O O W O O O Pm W Pm Pm O O Pm Pm O O O O O", "tags": "00010100001101010001111001111001111101100101001000011001000111011110001111212111112121212121211111221211212122221112212222211211122122121222122211111111111111111111111", "positions_angstrom": [[9.522, 5.212, 6.498], [1.116, 10.161, 7.709], [8.882, 2.516, 6.492], [2.203, 9.7, 12.159], [2.77, 6.05, 5.666], [6.895, 0.733, 12.972], [8.828, 3.955, 5.714], [6.67, 3.954, 9.064], [2.35, 8.626, 5.784], [1.227, 9.735, 6.119], [9.98, 9.359, 17.689], [8.039, 3.074, 12.569], [7.623, 1.512, 6.224], [4.467, 8.255, 10.147], [9.323, 7.994, 6.438], [3.416, 4.429, 9.219], [2.025, 3.406, 5.403], [4.542, 7.228, 8.949], [2.175, 1.933, 7.454], [2.961, 0.219, 11.169], [8.398, 1.071, 10.745], [0.838, 1.854, 9.672], [2.598, 1.766, 11.591], [5.944, 7.46, 8.13], [6.15, 8.318, 6.75], [4.564, 10.439, 11.382], [10.121, 7.78, 17.358], [9.64, 7.732, 9.529], [2.719, 0.133, 9.574], [8.635, 5.38, 7.866], [1.447, 2.0, 5.997], [6.821, 9.513, 10.328], [6.13, 2.301, 10.994], [2.867, 3.917, 16.001], [9.394, 5.802, 10.854], [1.558, 2.775, 10.828], [1.71, 0.561, 5.276], [4.254, 3.079, 9.437], [8.344, 6.905, 10.188], [3.375, 7.465, 6.234], [9.518, 6.581, 5.656], [7.368, 1.718, 11.863], [7.717, 8.217, 6.33], [4.284, 5.748, 9.6], [3.365, 7.484, 7.86], [2.111, 4.739, 6.38], [1.777, 8.707, 13.44], [8.258, 4.146, 8.841], [6.875, 0.624, 7.391], [3.033, 4.495, 7.675], [9.944, 7.774, 7.944], [6.703, 0.751, 19.266], [0.565, 3.414, 11.943], [5.924, 9.937, 6.843], [8.842, 2.826, 8.089], [9.494, 9.259, 10.061], [4.935, 7.755, 5.779], [0.576, 4.932, 6.878], [10.242, 9.147, 5.75], [0.18, 6.673, 10.254], [8.203, 10.222, 9.86], [5.786, 2.675, 9.48], [5.98, 1.523, 8.383], [9.31, 5.493, 12.414], [5.483, 9.056, 11.102], [9.107, 4.344, 10.187], [8.802, 7.192, 16.646], [1.67, 0.915, 8.606], [10.326, 1.927, 6.12], [8.086, 10.448, 8.236], [2.157, 4.142, 10.191], [0.816, 7.5, 13.039], [6.604, 6.537, 18.549], [5.321, 8.63, 20.288], [1.49, 4.713, 24.719], [10.04, 7.672, 20.634], [8.495, 6.158, 23.189], [0.132, 9.509, 20.211], [4.495, 10.037, 17.598], [10.002, 2.624, 20.551], [0.302, 4.112, 19.606], [4.906, 1.15, 21.143], [6.738, 2.323, 22.713], [8.676, 10.371, 19.09], [1.483, 2.27, 24.657], [8.495, 10.184, 15.043], [3.239, 3.566, 24.296], [5.293, 3.41, 19.964], [6.74, 3.572, 24.3], [2.926, 4.422, 19.88], [4.993, 9.964, 24.716], [1.474, 0.246, 19.363], [10.237, 7.565, 22.698], [3.451, 2.683, 20.615], [3.341, 0.227, 15.201], [3.092, 6.932, 18.752], [4.859, 10.361, 19.48], [1.48, 5.472, 18.926], [6.743, 10.292, 22.903], [8.496, 9.97, 24.714], [3.424, 7.61, 20.577], [3.243, 5.036, 22.904], [1.553, 1.588, 20.968], [6.797, 7.194, 20.428], [10.239, 10.292, 22.892], [6.145, 9.015, 15.496], [3.238, 2.315, 22.708], [3.221, 8.136, 14.079], [4.993, 0.907, 23.194], [10.243, 8.819, 24.282], [1.491, 0.904, 23.181], [10.232, 2.319, 22.702], [1.468, 6.679, 20.925], [10.24, 1.333, 19.009], [8.554, 0.996, 21.033], [8.491, 2.277, 24.665], [4.993, 6.155, 23.192], [1.906, 0.09, 17.409], [3.244, 8.818, 24.286], [6.753, 7.571, 22.707], [3.246, 7.564, 22.703], [3.245, 10.288, 22.895], [4.987, 4.716, 24.724], [5.885, 1.139, 15.854], [1.011, 9.539, 14.608], [1.492, 7.522, 24.651], [4.981, 6.269, 21.029], [6.737, 7.41, 16.595], [6.8, 2.269, 20.611], [8.502, 7.527, 24.664], [6.742, 5.043, 22.91], [4.249, 3.304, 16.763], [8.491, 0.911, 23.187], [1.492, 6.15, 23.185], [3.655, 1.279, 16.775], [4.986, 2.273, 24.67], [3.36, 1.472, 19.012], [4.998, 7.523, 24.662], [8.492, 4.721, 24.721], [10.242, 5.037, 22.9], [8.526, 6.329, 21.105], [6.748, 8.82, 24.292], [10.238, 3.567, 24.292], [1.494, 9.964, 24.707], [5.666, 8.29, 12.483], [9.582, 6.905, 14.341], [10.071, 1.917, 13.887], [0.82, 7.406, 16.365], [9.902, 4.474, 14.649], [2.943, 9.499, 20.069], [7.261, 0.017, 16.257], [10.415, 6.93, 18.754], [8.407, 1.053, 17.254], [4.802, 6.741, 16.389], [2.946, 8.455, 16.462], [9.724, 3.481, 13.204], [4.889, 6.332, 14.015], [5.03, 10.276, 13.841], [3.325, 4.713, 14.688], [2.02, 2.512, 15.975], [0.181, 0.718, 15.887], [4.727, 5.079, 18.328], [8.246, 3.508, 20.313], [8.227, 8.642, 20.105], [2.23, 4.893, 17.166], [7.31, 9.266, 17.675], [7.037, 6.469, 14.836]]}, "structure_after_r2SCAN": {"cell_angstrom": [10.5, 10.5, 30.0], "elements": "Si O Si O O O O O O Si O O O O Si Si O Si O Si O O O O Si O Si Si O O Si O O Si Si Si O O O Si O Si O O O Si Si Si Si O O O O O O O O O O O Si Si O O Si O O Si O O O O O O O Hf Hf O O Hf O O O Hf O O Hf O Hf O O Hf O Hf O O Hf Hf O O Hf O O Hf O O O O Hf Hf Hf O O O O O Hf O Hf O O O O O O O O Hf Hf O O O Hf Hf Hf O O O O O O Hf Hf O O Pm O O O O W O O O Pm W Pm Pm O O Pm Pm O O O O O", "tags": "00010100001101010001111001111001111101100101001000011001000111011110001111212111112121212121211111221211212122221112212222211211122122121222122211111111111111111111111", "positions_angstrom": [[9.522, 5.212, 6.498], [1.116, 10.161, 7.709], [8.882, 2.516, 6.492], [2.141, 9.899, 12.378], [2.77, 6.05, 5.666], [6.996, 0.714, 12.933], [8.828, 3.955, 5.714], [6.67, 3.954, 9.064], [2.35, 8.626, 5.784], [1.227, 9.735, 6.119], [10.275, 9.987, 17.74], [8.203, 3.001, 12.624], [7.623, 1.512, 6.224], [4.502, 8.254, 10.171], [9.323, 7.994, 6.438], [3.441, 4.432, 9.211], [2.025, 3.406, 5.403], [4.542, 7.228, 8.949], [2.175, 1.933, 7.454], [2.902, 0.3, 11.278], [8.46, 1.089, 10.705], [0.834, 1.912, 9.631], [2.574, 1.879, 11.59], [5.944, 7.46, 8.13], [6.15, 8.318, 6.75], [4.508, 10.479, 11.482], [10.435, 8.391, 17.511], [9.622, 7.734, 9.532], [2.637, 0.133, 9.675], [8.635, 5.38, 7.866], [1.447, 2.0, 5.997], [6.781, 9.587, 10.36], [6.212, 2.325, 11.007], [3.165, 4.454, 16.148], [9.367, 5.825, 10.883], [1.538, 2.847, 10.784], [1.71, 0.561, 5.276], [4.269, 3.078, 9.465], [8.318, 6.913, 10.188], [3.375, 7.465, 6.234], [9.518, 6.581, 5.656], [7.464, 1.72, 11.847], [7.717, 8.217, 6.33], [4.319, 5.743, 9.569], [3.365, 7.484, 7.86], [2.111, 4.739, 6.38], [1.851, 9.061, 13.808], [8.258, 4.146, 8.841], [6.875, 0.624, 7.391], [3.033, 4.495, 7.675], [9.944, 7.774, 7.944], [7.04, 1.473, 19.387], [0.534, 3.54, 11.86], [5.924, 9.937, 6.843], [8.842, 2.826, 8.089], [9.47, 9.254, 10.068], [4.935, 7.755, 5.779], [0.576, 4.932, 6.878], [10.242, 9.147, 5.75], [0.159, 6.692, 10.284], [8.19, 10.227, 9.864], [5.804, 2.673, 9.496], [5.98, 1.523, 8.383], [9.342, 5.569, 12.46], [5.446, 9.118, 11.156], [9.061, 4.373, 10.213], [9.216, 7.798, 16.608], [1.67, 0.915, 8.606], [10.326, 1.927, 6.12], [8.086, 10.448, 8.236], [2.162, 4.202, 10.159], [0.783, 7.897, 13.562], [6.87, 7.19, 18.655], [5.65, 9.366, 20.42], [1.826, 5.533, 24.84], [10.335, 8.442, 20.767], [8.831, 6.978, 23.31], [0.434, 10.262, 20.271], [4.845, 10.675, 17.756], [10.362, 3.394, 20.608], [0.686, 4.879, 19.687], [5.247, 1.939, 21.26], [7.074, 3.142, 22.834], [8.998, 11.09, 19.186], [1.819, 3.09, 24.778], [8.8, 10.894, 15.091], [3.575, 4.385, 24.416], [5.63, 4.16, 20.014], [7.076, 4.392, 24.421], [3.241, 5.192, 19.924], [5.329, 10.784, 24.837], [1.832, 0.987, 19.498], [10.573, 8.385, 22.819], [3.781, 3.468, 20.685], [3.719, 0.709, 15.325], [3.484, 7.638, 18.854], [5.192, 11.098, 19.633], [1.757, 6.311, 18.906], [7.079, 11.112, 23.024], [8.832, 10.79, 24.835], [3.753, 8.334, 20.691], [3.579, 5.856, 23.025], [1.891, 2.358, 21.077], [7.108, 7.916, 20.518], [10.576, 11.111, 23.013], [6.486, 9.579, 15.552], [3.574, 3.135, 22.829], [3.377, 8.553, 14.317], [5.329, 1.727, 23.315], [10.579, 9.639, 24.403], [1.827, 1.724, 23.302], [10.568, 3.139, 22.823], [1.79, 7.478, 21.008], [10.587, 2.06, 19.066], [8.896, 1.775, 21.14], [8.827, 3.097, 24.786], [5.329, 6.975, 23.313], [2.254, 0.7, 17.554], [3.58, 9.638, 24.407], [7.089, 8.39, 22.828], [3.583, 8.384, 22.824], [3.581, 11.108, 23.016], [5.323, 5.536, 24.845], [6.178, 1.732, 15.867], [1.354, 9.988, 15.041], [1.828, 8.342, 24.772], [5.312, 7.019, 21.168], [7.067, 8.008, 16.722], [7.145, 3.037, 20.709], [8.839, 8.346, 24.785], [7.078, 5.863, 23.031], [4.58, 3.924, 16.885], [8.827, 1.731, 23.308], [1.828, 6.97, 23.306], [4.032, 1.859, 16.838], [5.322, 3.093, 24.79], [3.703, 2.188, 19.112], [5.334, 8.343, 24.783], [8.828, 5.54, 24.842], [10.578, 5.857, 23.021], [8.828, 7.105, 21.253], [7.084, 9.64, 24.413], [10.574, 4.386, 24.412], [1.83, 10.784, 24.827], [5.657, 8.418, 12.575], [9.553, 6.856, 14.471], [10.47, 2.094, 13.949], [1.376, 7.863, 17.021], [9.904, 4.565, 14.72], [3.272, 10.232, 20.226], [7.557, 0.634, 16.298], [10.456, 7.561, 18.96], [8.707, 1.667, 17.329], [5.087, 7.408, 16.524], [3.258, 9.128, 16.666], [9.834, 3.548, 13.258], [5.015, 6.825, 14.317], [5.192, 10.454, 13.905], [3.54, 5.209, 14.788], [2.343, 3.034, 16.112], [0.478, 1.227, 16.131], [4.955, 5.766, 18.426], [8.599, 4.258, 20.391], [8.52, 9.392, 20.217], [2.57, 5.458, 17.291], [7.629, 9.881, 17.73], [7.281, 6.909, 15.022]]}, "notes_on_the_results": {"known_limit": "Where our DFT code holds a lanthanide's 4f shell in the core, it uses pslibrary's PAW files with an added f projector. That projector was set by agreement with VASP, so a repeat in VASP isn't wholly independent. "}, "run_times": ["melt and quench of 2 cells with the learned potential PET-MAD, 64 runs (167 atoms): 3,200 to 5,192 s each on 4 vCPUs (AMD EPYC, Intel Xeon).", "r²SCAN relaxation in our DFT code, 128 runs (167 atoms): 168 to 844 s each on 16 vCPUs (AMD EPYC, Intel Xeon).", "HSE06 single point in our DFT code, 4 runs (167 atoms): 476 to 1,114 s each on 16 vCPUs (AMD EPYC, Intel Xeon)."]}